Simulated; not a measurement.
{"step": "NiO* → Ni* + O*", "face": "Ni(111)", "about": "Part of a network of reactions for the thermal atomic layer deposition of Ni on itself. The slab was cut from the crystal at rev-vdW-DF2's lattice (a = 3.497 Å), and is 6.1 Å thick, with its lowest 50% of atoms held. It's a magnet in rev-vdW-DF2, with up to 0.7 μB on an atom, and the learned potentials that proposed its structures take no spin. In rev-vdW-DF2's tests of this slab with Cl, CO and an adatom, a finer k-mesh than the energies' moved an energy of adsorption by up to 0.01 eV (0.8%), a wider cell (where the site was the same) by 0.007 eV (0.4%), and more held layers by 0.01 eV (0.6%), where the percentages are of those energies' mean size. r²SCAN+rVV10 makes the clean slab a stronger magnet than rev-vdW-DF2 does (0.81 μB an atom against 0.65), and can stand apart on it: counted from CH₄ and H₂, it puts a C atom 0.48 eV higher, against at most 0.13 on the pure metals without spin.", "method": "Plane-wave PAW DFT in our DFT code. rev-vdW-DF2 made the structures and vibrations, from starts that learned potentials proposed, and r²SCAN+rVV10, optB88-vdW and RPBE are single points on those structures. optB88-vdW is close kin to rev-vdW-DF2, so their agreement shows little, and RPBE has no dispersion, so it binds large fragments too weakly. A star marks what is adsorbed. Each fragment is alone in its cell on a clean face, where a film that grows is crowded and rough. Energies are electronic, with no zero-point energy unless they say so. The slab is Ni64, with its lowest 32 atoms held, in a cell of 0.85 nm² by 20 Å, with a dipole correction. Its k-mesh is 2×2 shifted for structures and 3×3 shifted for energies, which are extrapolated from a Gaussian smearing of 0.2 eV. Each energy had a search for lower electronic states. rev-vdW-DF2's also tested for a magnet, and the other methods have spin only where it found one. Wavenumbers are with the slab held still, so by the reduced mass the stretch of a bond to one of its atoms is too low, by up to about half where that atom is much the lighter. Reactants and products are each at their lowest found, and apart, from runs that aren't among those timed here. Atoms count as bonded within 1.22 times the sum of their covalent radii plus 0.1 Å, and hollows of different stacking aren't told apart.", "search": "The learned potential PET-MAD began 18 scans and 40 guesses with the bonds half made, and refined the lowest, which it also tried at 24 other places. Another learned potential climbed from 32 copies of the lowest tops. DFT tried 2 of the lowest paths, and a lower one may exist. Moves between sites and conformers are taken to be faster than the step. One calculator jumped between all these structures, which is the likely cause of any warning on its trajectory's energy.", "known_errors": ["Against 15 barriers of small molecules on Ru, Rh, Ir and NiAl, derived from measurements (three are those of functionals that match molecular beams, one of them RPBE), the mean absolute error was 0.41 eV (46% of the mean size) in rev-vdW-DF2, 0.50 (55%) in r²SCAN+rVV10, 0.35 (39%) in optB88-vdW and 0.16 (18%) in RPBE. On average rev-vdW-DF2 put the 7 from the gas 0.56 eV (77%) too low, the 5 splittings on the surface 0.29 eV (31%) too low and the 3 recombinations 0.28 eV (22%) too high. In rev-vdW-DF2, 29 differences between them of over 0.2 eV (0.87 on average) were 58% off, and 86% had the right sign. So rev-vdW-DF2 missed our pass mark (0.2 eV and 25%, with differences under 50% off and 85% right in sign). RPBE met it. Trends between faces are barely tested. No measured case had a halogen, a precursor or a large ligand, or was on Mo or a silicide.", "In all 26 whole reactions that were checked against tabulated enthalpies (of metal halides, carbonyls and RuO₄), all four methods put the way from the gaseous precursor to the film too far uphill, by a mean 1.6 to 1.9 eV a molecule (47% to 57% of the mean size). Their spread doesn't show this error, and how it's shared among the steps is unknown.", "A random 162 steps were searched again on PET-MAD alone, about three times as hard and from another seed. In rev-vdW-DF2 its top was over 0.1 eV lower (about 14% of a typical barrier) in 24, and that much higher in 11. Only 10 of the lower ones were converged saddles that lead to the products, and those were at most 0.5 eV lower.", "As a test of the program alone, VASP made r²SCAN+rVV10 single points on the same structures for 1099 steps of smaller fragments without spin. Its barriers differed from our DFT code's by a mean 0.004 eV (0.6% of their mean size), and by at most 0.03."], "outcome": "The top is a saddle that was converged on DFT's forces, with a negative curvature along its mode. DFT relaxations from its two sides gave the structures before and after it. Those could stop at 0.05 eV/Å, so either may be a shelf and no true minimum.", "top_above_the_reactants_eV": {"rev-vdW-DF2": 0.1, "r²SCAN+rVV10": 0.12, "optB88-vdW": 0.09, "RPBE": 0.07, "range": "0.05 eV, of values near zero (0.03 eV without RPBE)"}, "reaction_energy_eV": {"rev-vdW-DF2": -0.15, "r²SCAN+rVV10": -0.05, "optB88-vdW": -0.16, "RPBE": -0.22, "range": "0.17 eV, 117% of their mean size (0.11 eV without RPBE)", "signs": "agree"}, "rates": {"about": "By transition-state theory, at kT/h over the highest in free energy of the top and the two sides, with no tunnelling, diffusion or count of equivalent paths. Where two fragments meet, a constant is per site, and is to be multiplied by both coverages. The adsorbate's atoms vibrate harmonically on a rigid slab, with imaginary modes and those under 50 cm⁻¹ raised to that, which understates the entropy of what is loosely bound.", "°C": [200, 300, 400], "forward": {"rev-vdW-DF2_zero_point_change_to_the_top_eV": 0.0, "rev-vdW-DF2_prefactor_over_the_top_at_300_°C_per_s": "2.0e+12", "log10_rate_constant_per_s": {"rev-vdW-DF2": [11.3, 11.5, 11.6], "r²SCAN+rVV10": [11.1, 11.3, 11.5], "optB88-vdW": [11.4, 11.6, 11.7], "RPBE": [11.6, 11.7, 11.8], "range": [0.5, 0.4, 0.3], "range_without_RPBE": [0.3, 0.3, 0.2]}}, "backward": {"rev-vdW-DF2_zero_point_change_to_the_top_eV": -0.02, "rev-vdW-DF2_prefactor_over_the_top_at_300_°C_per_s": "3.5e+12", "log10_rate_constant_per_s": {"rev-vdW-DF2": [10.0, 10.5, 10.8], "r²SCAN+rVV10": [11.0, 11.3, 11.5], "optB88-vdW": [10.0, 10.5, 10.8], "RPBE": [9.6, 10.2, 10.5], "range": [1.4, 1.1, 1.0], "range_without_RPBE": [1.0, 0.8, 0.7]}}}, "in_rev-vdW-DF2": {"apart": {"NiO*": "Ni to 3 Ni; O to 3 Ni", "Ni*": "Ni to 3 Ni", "O*": "O to 3 Ni"}, "along_the_path": {"before": {"eV_against_the_top_on_the_structures_mesh": -0.1, "parting_Ni1–O2_Å": 1.89, "bonded": "Ni to 3 Ni; O to 3 Ni"}, "top": {"eV_against_the_top_on_the_structures_mesh": 0.0, "parting_Ni1–O2_Å": 2.39, "bonded": "Ni to 3 Ni; O to 3 Ni"}, "after": {"eV_against_the_top_on_the_structures_mesh": -0.23, "parting_Ni1–O2_Å": 3.87, "bonded": "Ni to 3 Ni; O to 3 Ni"}}, "at_the_top": {"bonds_to_the_slab_Å": {"Ni1–Ni(s)": [2.27, 2.3, 2.34], "O2–Ni(s)": [1.85, 1.86, 1.89]}, "bader_charge_e": -0.66, "bader_charges_e": {"Ni1": 0.23, "O2": -0.9}, "work_function_eV": {"clean": 5.33, "with_it": 4.96}, "d_band_centre_of_the_bonded_atoms_when_clean_eV": -1.46, "moment_of_the_cell_μB": {"clean": 41.45, "with_it": 42.12}, "largest_move_of_a_slab_atom_Å": 0.12, "wavenumbers_cm-1": "32 116 216 281 370 460", "structure_Å": "Ni1 0.00 0.00 1.78; O2 -1.27 1.95 1.23; Ni(s) -0.06 -1.57 0.04; Ni(s) -1.36 0.56 0.01; Ni(s) 1.25 0.59 -0.03; Ni(s) -2.56 2.75 0.12; Ni(s) -0.03 2.74 0.10"}}, "doubts": ["Some of these results are doubtful; see the notes after them."], "notes_on_the_results": {"doubts": ["On a rigid slab the saddle has no imaginary mode, so its lowest one is left out of the rates."]}, "run_times": ["a search for a fragment's poses with the learned potential PET-MAD (66 atoms): 116 s on 16 vCPUs (AMD EPYC).", "a search for a step's saddles with the learned potential PET-MAD (66 atoms): 289 s on 16 vCPUs (Intel Xeon).", "rev-vdW-DF2 search for a saddle and its ends in our DFT code, with the learned potential PET-MAD choosing the steps (66 atoms): 579 s on 16 vCPUs (AMD EPYC).", "rev-vdW-DF2 relaxation of a slab in our DFT code (64 atoms): 78 s on 16 vCPUs (AMD EPYC).", "rev-vdW-DF2 single point on a slab in our DFT code, with a search for lower electronic states, 3 runs (64 to 66 atoms): 79 to 169 s each on 16 vCPUs (AMD EPYC, Intel Xeon).", "r²SCAN+rVV10 single point on a slab in our DFT code, with a search for lower electronic states, 2 runs (64 to 66 atoms): 303 to 522 s each on 16 vCPUs (AMD EPYC).", "optB88-vdW single point on a slab in our DFT code, with a search for lower electronic states, 2 runs (64 to 66 atoms): 140 to 345 s each on 16 vCPUs (AMD EPYC, Intel Xeon).", "RPBE single point on a slab in our DFT code, with a search for lower electronic states, 2 runs (64 to 66 atoms): 141 to 371 s each on 16 vCPUs (Intel Xeon).", "searches for saddles and their ends with a learned potential, and not DFT (66 atoms): 7 s on one shared H100.", "rev-vdW-DF2 force constants of an adsorbate by finite differences in our DFT code (66 atoms): 303 s on 16 vCPUs (Intel Xeon)."]}